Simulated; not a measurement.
{"formula": "Ca8Pd2Al", "space_group": "C2/m", "property": "optical response and colour of a metal", "method": {"name": "r²SCAN", "program": "dft", "known_error": "In our tests on 21 metals, its reflectance near 633 nm missed the measured one by 4 percentage points in the median, but by 19 to 28 in copper, TiN and AuAl₂, and in an earlier test by 38 in VN."}, "notes": ["The spectrum is that of independent particles, without local fields or spin–orbit coupling. The free electrons' damping isn't calculated, but taken as 0.1 eV. The transitions between bands are smeared by 0.1 eV, and their lifetimes, which would smooth peaks and dips, are left out.", "A reflectance is a flat surface's at normal incidence, and the colour is that of its mirror reflection in daylight. They and ε are means over polarisations. The film is free-standing and has that mean ε, and the sunlight is AM1.5G. The sphere is far smaller than the wavelength, and a value for a range is a mean over photon energy.", "The lowest plasmon is taken as the first energy at which ε₁ rises through zero with an ε₂ under 2, or under 5 if that zero is sharp. The strongest peak of energy loss can lie far higher. Over 8 eV ε₁ often grazes zero, so the plasmon can be many eV wide, and another zero could have counted. Its energy hasn't been tested against measurement."], "structure": {"cell": {"a": 9.174, "b": 13.534, "c": 5.69, "beta": 104.23}, "sites": [["Ca", "4g", 0, 0.2412, 0], ["Ca", "4i", 0.3736, 0, 0.193], ["Ca", "8j", 0.1936, 0.1308, 0.5803], ["Pd", "4h", 0, 0.3164, 0.5], ["Al", "2a", 0, 0, 0]], "relaxed_in": "r²SCAN", "starting_structure": "a calculated one from the Alexandria database"}, "values": {"unscreened_plasma_energy_of_free_electrons_eV": 2.52, "least_unscreened_plasma_energy_over_polarisations_eV": 2.37, "polarisation_of_plasmon_and_onset": "in the direction in which the crystal conducts best", "lowest_plasmon_eV": 9.31, "interband_onset_eV": null, "reflectance_percent": {"450 nm": 52, "550 nm": 63, "633 nm": 66, "650 nm": 67}, "permittivity_at_633_nm": {"ε1": -8.7, "ε2": 8.9}, "interband_ε2": {"0.5 eV": 64, "0.75 eV": 45, "1 eV": 37, "1.25 eV": 24, "1.5 eV": 18, "2 eV": 8.4, "3 eV": 3.9, "5 eV": 3.8}, "plasmonic_quality_−ε1/ε2_at_633_nm": 0.97, "colour_CIELAB": {"L*": 83, "a*": -3, "b*": 10, "C*": 10}, "sunlight_absorbed_by_an_opaque_piece_percent": 36, "daylight_through_a_10_nm_film_percent": 46, "width_of_hyperbolic_range_eV": 0.0, "absorption_of_a_small_sphere_in_water_um2_per_um3": {"400 to 700 nm": 46, "700 to 1350 nm": 5.7}, "mean_interband_ε2_from_800_to_2500_nm": 35}, "ground_state": {"method": "r²SCAN", "program": "dft", "energy_above_hull_meV_per_atom": 69, "magnetic_order": "none"}, "notes_on_the_results": {"notes": ["The free electrons' plasma energy is 2.52 eV (2.8 at 10° from a, 2.4 at 25° from c and 2.4 along b). The plasmon is given for light polarised in the direction in which the crystal conducts best. That polarisation's ε₁ first rises through zero at 3.59 eV, but with an ε₂ of 3.8 that is too damped to count as a plasmon. With such a loss a zero counts only if its width is under a fifth of its energy, and this one's width is 2.30 eV. The lowest zero that is sharp, or has little loss, is the plasmon at 9.31 eV.", "For light polarised in the direction in which the crystal conducts best, the ε₂ of the transitions between bands is already over 1 at 0.3 eV, the lowest energy that is looked at, so no onset is given. A clear window, in which it stays under 1 just above the plasmon, is looked for only where the plasmon lies under 5 eV.", "At 633 nm, depending on the polarisation, the reflectance runs from 62 to 71%, a contrast of 9 points.", "Between 0.5 and 5 eV, a small sphere of it in water absorbs with its most prominent peak at 2.81 eV, where its cross-section for each volume is 75 μm² per μm³ and ε is −2.3 + 3.2i for the polarisation that absorbs most. The sphere's plasmon needs ε₁ near −3.5 and a small ε₂.", "From 3.50 eV to 4.26 eV, ε₁ is negative for one polarisation and positive for another, and that is the widest of several such stretches. But to count as hyperbolic it has to be larger in size than ε₂ in both, and no such range is 0.05 eV wide. Within that stretch it comes nearest at 3.68 eV, where ε is −1.6 + 3.9i at 3° from c and 0.50 + 3.8i nearly perpendicular to the bc plane."]}, "run_times": {"this_property": ["r²SCAN single point with independent-particle optics (11 atoms, 200 k-points, 100-point k-mesh for the optics, 203 bands, k·p interpolation between the k-points): 68 s on 16 vCPUs (AMD EPYC)."]}}